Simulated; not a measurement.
{"formula": "C23H28N2O5", "space_group": "C2", "property": "effective masses", "method": {"name": "r²SCAN+rVV10 without spin–orbit coupling or phonons, as the bare bands' conductivity masses, averaged over each edge's carriers at 300 K", "program": "The DFT code and BoltzTraP2 26.3.1"}, "notes": ["A carrier's mass is the harmonic mean over directions.", "The distance to the next band is the least at one k-point, among the states within 0.1 eV of the edge.", "Values are capped at 50 mₑ. A heavier mass is only rough, and the interpolation's noise can make it far too light.", "Coordinates of k are in the reciprocal axes of the conventional cell.", "The remaining notes are on the crystal's structure and ground state.", "In a crystal of molecules, the gap in r²SCAN+rVV10 was typically 35 to 45% narrower than by G₀W₀ in our tests."], "caution": "Some of these results are doubtful; see the notes after them.", "structure": {"cell": {"a": 19.354, "b": 4.746, "c": 13.66, "beta": 125.07}, "sites": [["C", "2a", 0, 0, 0], ["C", "4c", 0.0035, 0.8946, 0.2312], ["C", "4c", 0.039, 0.1976, 0.4052], ["C", "4c", 0.0559, 0.1166, 0.3226], ["C", "4c", 0.066, 0.0106, 0.8939], ["C", "4c", 0.0873, 0.4034, 0.4905], ["C", "4c", 0.1274, 0.2029, 0.8919], ["C", "4c", 0.1225, 0.2476, 0.3275], ["C", "4c", 0.1533, 0.5316, 0.4943], ["C", "4c", 0.1706, 0.4542, 0.4125], ["C", "4c", 0.2159, 0.2646, 0.8277], ["C", "4c", 0.252, 0.0885, 0.7758], ["H", "4c", 0.0121, 0.0942, 0.5974], ["H", "4c", 0.0267, 0.7606, 0.7387], ["H", "4c", 0.0331, 0.3665, 0.9558], ["H", "4c", 0.0431, 0.759, 0.218], ["H", "4c", 0.0738, 0.4636, 0.5544], ["H", "4c", 0.1019, 0.8261, 0.9468], ["H", "4c", 0.1368, 0.1857, 0.2644], ["H", "4c", 0.1912, 0.6915, 0.5607], ["H", "4c", 0.1826, 0.4513, 0.7739], ["H", "4c", 0.2025, 0.0217, 0.685], ["H", "4c", 0.2221, 0.5562, 0.4158], ["H", "4c", 0.2019, 0.713, 0.2276], ["H", "4c", 0.2155, 0.4049, 0.1679], ["H", "4c", 0.236, 0.8325, 0.0814], ["O", "2a", 0, 0.7374, 0], ["O", "4c", 0.1498, 0.4306, 0.9408], ["O", "4c", 0.1555, 0.0913, 0.8313], ["N", "4c", 0.0335, 0.1526, 0.9526]], "relaxed_in": "r²SCAN+rVV10", "starting_structure": "a measured one from the Crystallography Open Database"}, "values": {"electron_mass_mₑ": 1.8, "electron_masses_by_direction_mₑ": {"along b": 0.92, "along a": 1.7, "normal to the ab plane": 47}, "electron_density_of_states_mass_mₑ": 2.3, "effective_density_of_conduction_states_at_300_K_per_cm3": 8.6e+19, "conduction_bottom_at": "zone-boundary point k = (1, 0, −0.5)", "distance_to_the_next_conduction_band_eV": 0.22, "hole_mass_mₑ": 7.3, "hole_masses_by_direction_mₑ": {"along b": 2.5, "at 11° from the normal to the ab plane": "over 50", "at 11° from a": "over 50"}, "hole_density_of_states_mass_mₑ": 8.4, "effective_density_of_valence_states_at_300_K_per_cm3": 6.1e+20, "valence_top_at": "zone-boundary point k = (0.5, 0.5, 0)", "distance_to_the_next_valence_band_eV": 0.2}, "ground_state": {"method": "r²SCAN+rVV10", "program": "dft", "energy_above_hull_meV_per_atom": 148, "magnetic_order": "none"}, "notes_on_the_results": {"notes": ["Holes, whose edge lies at the zone-boundary point k = (0.5, 0.5, 0): 2.51 mₑ along b, 77 at 11° from the normal to the ab plane and 480 at 11° from a, with a harmonic mean of 7.25. Their density-of-states mass, with all bands and valleys, is 8.41 mₑ. At the edge's own wavevector, the next band lies 0.21 eV lower. Among the states within 0.1 eV of the edge, that vertical distance falls to about 0.20 eV.", "HSE06 puts the valence top at zone-boundary point k = (0.5, 0.5, −0.5), so the holes' masses may differ from these.", "The remaining notes are on the crystal's structure and ground state.", "Its volume ends 9% smaller than in the measured structure from which it began. The calculation leaves out thermal and zero-point expansion."], "on_the_method": {"known_error": "We have no test on crystals of molecules or on bands as narrow as its holes', whose masses depend strongly on the functional, and whose real carriers often hop as small polarons."}}, "run_times": {"this_property": ["r²SCAN+rVV10 single point with band energies, 6 runs (58 atoms, 20 k-points): from 10 s (bands at 1 k-point) to 68 s (bands at 320 k-points) on 16 vCPUs (AMD EPYC), summing to 3.9 min.", "BoltzTraP2, band interpolation and Boltzmann transport (58 atoms, 5 bands, 352 irreducible k-points): 3 s on 4 vCPUs (Intel Xeon).", "Together these used 63 vCPU-minutes."]}}